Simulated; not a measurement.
{"material": "amorphous Hf₀.₇La₀.₃O₁.₃₅N₀.₃₄ on GaN", "family": "amorphous insulators on GaN and silicon carbide", "design": {"channel": "GaN", "host": "Hf", "guest": "La", "share": 0.3, "nitrogen": 0.2}, "what": "one periodic stack of amorphous Hf₀.₇La₀.₃O₁.₃₅N₀.₃₄ and GaN(0001), with two interfaces", "formula": "Ga120Hf28La12H18N136O59", "method": "Quenched from the melt with the learned potential PET-MAD, and partly relaxed in r²SCAN with the channel's inner planes held. The barriers use this stack's line-up, HSE06 edges for the channel, and dielectric-dependent PBE0 edges for the vibrating glass. The channel is two mirrored halves, whose backs are capped with hydrogen and face each other across a gap.", "check_against_measurements": {"summary": "Barriers for holes were compared with 18 photoemission values from three groups, mostly of simple oxides on GaN. A change of insulator within one group's values was 0.63 eV off, against 1.03 eV for predicting no change, but among the metal oxides alone it was hardly better than predicting no change. Barriers for electrons failed the same check (1.6 eV off, no better than no change), and oxynitrides, the interface's own dipole and the other properties are unchecked.", "properties": {"barrier for holes": {"bar": "missed, with an error in a change of 0.63 eV, where 0.5 was allowed and predicting no change gives 1.03", "least_change_taken_as_resolved": "0.65 eV"}}, "failed": {"barrier for electrons": "an error in a change of 1.63 eV, against a bar of 0.50 and 1.60 for predicting no change"}}, "known_limit": "Against 12 measured cases on GaN and SiC, ten of this method's conduction edges were within about 0.8 eV, as often high as low. MgO's was about 3 eV too low, and that of an oxide of Al and Ti 1.5 eV too high. So a change in the barrier for electrons between insulators was no better than predicting none.", "caveats": ["By our own rule, a cell is partly crystallised if its cations' strongest Bragg peak is over half a perfect crystal's. Glassy ones have 0.15 to 0.4 of it, and some lie between.", "The hybrid's gaps of these glasses can miss those of real films by about 2 eV either way. Silica's is 9.9 eV against a measured 8.9 (Afanas'ev and Stesmans, 2000), and MgO's barriers on GaN are 2.3 eV for holes and 0.1 for electrons, against a measured 1.2 and 2.8 (Supardan and colleagues, 2019)."], "against_photoemission": "This very pair wasn't compared. In the check's HfO₂ on GaN, the barrier for holes is 0.31 eV above the median of 2 series of measurements (whose values span 1.3 eV). Nitrogen moves the valence edge, and this design may miss by another amount.", "quench_ps": 13.8, "partly_crystallised": false, "strongest_bragg_peak_of_the_cations": 0.403, "barriers_ev": {"electrons": 1.426, "holes": -0.194}, "r2scan_gap_at_one_k_point_ev": 1.595, "largest_force_left_ev_angstrom": 0.26, "structure_from_learned_potential": {"lattice_angstrom": [[9.567, 5.524, 0.0], [-9.567, 5.524, 0.0], [0.0, 0.0, 46.132]], "sites_fractional": [["Ga", 0.9984, 0.5005, 0.6073], ["Ga", 0.1612, 0.8274, 0.6042], ["Ga", 0.0037, 0.9963, 0.6117], ["Ga", 0.1663, 0.3306, 0.601], ["Ga", 0.3275, 0.6662, 0.6091], ["Ga", 0.3406, 0.1591, 0.6114], ["Ga", 0.4981, 0.4968, 0.6087], ["Ga", 0.6627, 0.8292, 0.61], ["Ga", 0.4954, 0.9984, 0.5977], ["Ga", 0.666, 0.3324, 0.6091], ["Ga", 0.8304, 0.6646, 0.6082], ["Ga", 0.8332, 0.1608, 0.6125], ["N", 0.1652, 0.6619, 0.5926], ["N", 0.3276, 0.9953, 0.5913], ["N", 0.1714, 0.1642, 0.596], ["N", 0.3319, 0.5012, 0.5944], ["N", 0.4958, 0.8294, 0.5938], ["N", 0.4979, 0.3303, 0.595], ["N", 0.6619, 0.6644, 0.5945], ["N", 0.8347, 0.9963, 0.5971], ["N", 0.669, 0.1644, 0.5948], ["N", 0.8311, 0.4977, 0.594], ["N", 0.9954, 0.8323, 0.5936], ["N", 0.9961, 0.3282, 0.5953], ["Ga", 0.1668, 0.6658, 0.551], ["Ga", 0.3307, 0.0001, 0.5497], ["Ga", 0.1672, 0.1637, 0.5521], ["Ga", 0.3351, 0.5018, 0.5513], ["Ga", 0.4999, 0.8304, 0.5509], ["Ga", 0.4996, 0.3328, 0.5526], ["Ga", 0.6664, 0.6665, 0.5523], ["Ga", 0.8339, 0.9995, 0.5536], ["Ga", 0.6702, 0.1695, 0.5514], ["Ga", 0.8329, 0.5004, 0.552], ["Ga", 0.998, 0.8333, 0.5517], ["Ga", 0.9977, 0.3326, 0.5516], ["N", 0.0, 0.5, 0.538], ["N", 0.1667, 0.8333, 0.538], ["N", 0.0, 0.0, 0.538], ["N", 0.1667, 0.3333, 0.538], ["N", 0.3333, 0.6667, 0.538], ["N", 0.3333, 0.1667, 0.538], ["N", 0.5, 0.5, 0.538], ["N", 0.6667, 0.8333, 0.538], ["N", 0.5, 0.0, 0.538], ["N", 0.6667, 0.3333, 0.538], ["N", 0.8333, 0.6667, 0.538], ["N", 0.8333, 0.1667, 0.538], ["Ga", 0.0, 0.5, 0.4956], ["Ga", 0.1667, 0.8333, 0.4956], ["Ga", 0.0, 0.0, 0.4956], ["Ga", 0.1667, 0.3333, 0.4956], ["Ga", 0.3333, 0.6667, 0.4956], ["Ga", 0.3333, 0.1667, 0.4956], ["Ga", 0.5, 0.5, 0.4956], ["Ga", 0.6667, 0.8333, 0.4956], ["Ga", 0.5, 0.0, 0.4956], ["Ga", 0.6667, 0.3333, 0.4956], ["Ga", 0.8333, 0.6667, 0.4956], ["Ga", 0.8333, 0.1667, 0.4956], ["N", 0.1667, 0.6667, 0.4817], ["N", 0.3333, 1.0, 0.4817], ["N", 0.1667, 0.1667, 0.4817], ["N", 0.3333, 0.5, 0.4817], ["N", 0.5, 0.8333, 0.4817], ["N", 0.5, 0.3333, 0.4817], ["N", 0.6667, 0.6667, 0.4817], ["N", 0.8333, 1.0, 0.4817], ["N", 0.6667, 0.1667, 0.4817], ["N", 0.8333, 0.5, 0.4817], ["N", 0.0, 0.8333, 0.4817], ["N", 1.0, 0.3333, 0.4817], ["Ga", 0.1667, 0.6667, 0.4393], ["Ga", 0.3333, 1.0, 0.4393], ["Ga", 0.1667, 0.1667, 0.4393], ["Ga", 0.3333, 0.5, 0.4393], ["Ga", 0.5, 0.8333, 0.4393], ["Ga", 0.5, 0.3333, 0.4393], ["Ga", 0.6667, 0.6667, 0.4393], ["Ga", 0.8333, 1.0, 0.4393], ["Ga", 0.6667, 0.1667, 0.4393], ["Ga", 0.8333, 0.5, 0.4393], ["Ga", 0.0, 0.8333, 0.4393], ["Ga", 1.0, 0.3333, 0.4393], ["N", 0.0, 0.5, 0.4254], ["N", 0.1667, 0.8333, 0.4254], ["N", 0.0, 0.0, 0.4254], ["N", 0.1667, 0.3333, 0.4254], ["N", 0.3333, 0.6667, 0.4254], ["N", 0.3333, 0.1667, 0.4254], ["N", 0.5, 0.5, 0.4254], ["N", 0.6667, 0.8333, 0.4254], ["N", 0.5, 0.0, 0.4254], ["N", 0.6667, 0.3333, 0.4254], ["N", 0.8333, 0.6667, 0.4254], ["N", 0.8333, 0.1667, 0.4254], ["Ga", 0.0, 0.5, 0.383], ["Ga", 0.1667, 0.8333, 0.383], ["Ga", 0.0, 0.0, 0.383], ["Ga", 0.1667, 0.3333, 0.383], ["Ga", 0.3333, 0.6667, 0.383], ["Ga", 0.3333, 0.1667, 0.383], ["Ga", 0.5, 0.5, 0.383], ["Ga", 0.6667, 0.8333, 0.383], ["Ga", 0.5, 0.0, 0.383], ["Ga", 0.6667, 0.3333, 0.383], ["Ga", 0.8333, 0.6667, 0.383], ["Ga", 0.8333, 0.1667, 0.383], ["N", 0.1667, 0.6667, 0.3691], ["N", 0.3333, 1.0, 0.3691], ["N", 0.1667, 0.1667, 0.3691], ["N", 0.3333, 0.5, 0.3691], ["N", 0.5, 0.8333, 0.3691], ["N", 0.5, 0.3333, 0.3691], ["N", 0.6667, 0.6667, 0.3691], ["N", 0.8333, 1.0, 0.3691], ["N", 0.6667, 0.1667, 0.3691], ["N", 0.8333, 0.5, 0.3691], ["N", 0.0, 0.8333, 0.3691], ["N", 1.0, 0.3333, 0.3691], ["H", 0.3333, 1.0, 0.347], ["H", 0.1667, 0.1667, 0.347], ["H", 0.3333, 0.5, 0.347], ["H", 0.5, 0.8333, 0.347], ["H", 0.6667, 0.6667, 0.347], ["H", 0.6667, 0.1667, 0.347], ["H", 0.8333, 0.5, 0.347], ["H", 0.0, 0.8333, 0.347], ["H", 1.0, 0.3333, 0.347], ["Ga", 0.9961, 0.4995, 0.0017], ["Ga", 0.1677, 0.8377, 0.9991], ["Ga", 0.0001, 0.9989, 0.9992], ["Ga", 0.1673, 0.332, 0.9993], ["Ga", 0.3344, 0.6739, 0.0006], ["Ga", 0.3342, 0.1704, 0.9988], ["Ga", 0.4995, 0.5044, 0.9999], ["Ga", 0.6637, 0.8352, 0.002], ["Ga", 0.4997, 0.0061, 0.0006], ["Ga", 0.6678, 0.3389, 0.0002], ["Ga", 0.8359, 0.6691, 0.0007], ["Ga", 0.8306, 0.1645, 0.0037], ["N", 0.1658, 0.6682, 0.0134], ["N", 0.3331, 0.0038, 0.0137], ["N", 0.1659, 0.1661, 0.0132], ["N", 0.3324, 0.5036, 0.0129], ["N", 0.4982, 0.8387, 0.0146], ["N", 0.4994, 0.3379, 0.0135], ["N", 0.6665, 0.6687, 0.0137], ["N", 0.8345, 0.9986, 0.0148], ["N", 0.6656, 0.1712, 0.0142], ["N", 0.8318, 0.5013, 0.0151], ["N", 0.0008, 0.8355, 0.0139], ["N", 0.0012, 0.3336, 0.0142], ["Ga", 0.1668, 0.6674, 0.0562], ["Ga", 0.333, 0.0005, 0.0561], ["Ga", 0.1666, 0.1662, 0.0559], ["Ga", 0.3333, 0.5003, 0.056], ["Ga", 0.4996, 0.8341, 0.0568], ["Ga", 0.4996, 0.3337, 0.0561], ["Ga", 0.6668, 0.6665, 0.0563], ["Ga", 0.8343, 0.9994, 0.0569], ["Ga", 0.666, 0.1674, 0.0568], ["Ga", 0.8328, 0.5, 0.0569], ["Ga", 0.0004, 0.8339, 0.0562], ["Ga", 0.0011, 0.3339, 0.0567], ["N", 0.0, 0.5, 0.0702], ["N", 0.1667, 0.8333, 0.0702], ["N", 0.0, 0.0, 0.0702], ["N", 0.1667, 0.3333, 0.0702], ["N", 0.3333, 0.6667, 0.0702], ["N", 0.3333, 0.1667, 0.0702], ["N", 0.5, 0.5, 0.0702], ["N", 0.6667, 0.8333, 0.0702], ["N", 0.5, 0.0, 0.0702], ["N", 0.6667, 0.3333, 0.0702], ["N", 0.8333, 0.6667, 0.0702], ["N", 0.8333, 0.1667, 0.0702], ["Ga", 0.0, 0.5, 0.1126], ["Ga", 0.1667, 0.8333, 0.1126], ["Ga", 0.0, 0.0, 0.1126], ["Ga", 0.1667, 0.3333, 0.1126], ["Ga", 0.3333, 0.6667, 0.1126], ["Ga", 0.3333, 0.1667, 0.1126], ["Ga", 0.5, 0.5, 0.1126], ["Ga", 0.6667, 0.8333, 0.1126], ["Ga", 0.5, 0.0, 0.1126], ["Ga", 0.6667, 0.3333, 0.1126], ["Ga", 0.8333, 0.6667, 0.1126], ["Ga", 0.8333, 0.1667, 0.1126], ["N", 0.1667, 0.6667, 0.1265], ["N", 0.3333, 1.0, 0.1265], ["N", 0.1667, 0.1667, 0.1265], ["N", 0.3333, 0.5, 0.1265], ["N", 0.5, 0.8333, 0.1265], ["N", 0.5, 0.3333, 0.1265], ["N", 0.6667, 0.6667, 0.1265], ["N", 0.8333, 1.0, 0.1265], ["N", 0.6667, 0.1667, 0.1265], ["N", 0.8333, 0.5, 0.1265], ["N", 0.0, 0.8333, 0.1265], ["N", 1.0, 0.3333, 0.1265], ["Ga", 0.1667, 0.6667, 0.1689], ["Ga", 0.3333, 1.0, 0.1689], ["Ga", 0.1667, 0.1667, 0.1689], ["Ga", 0.3333, 0.5, 0.1689], ["Ga", 0.5, 0.8333, 0.1689], ["Ga", 0.5, 0.3333, 0.1689], ["Ga", 0.6667, 0.6667, 0.1689], ["Ga", 0.8333, 1.0, 0.1689], ["Ga", 0.6667, 0.1667, 0.1689], ["Ga", 0.8333, 0.5, 0.1689], ["Ga", 0.0, 0.8333, 0.1689], ["Ga", 1.0, 0.3333, 0.1689], ["N", 0.0, 0.5, 0.1828], ["N", 0.1667, 0.8333, 0.1828], ["N", 0.0, 0.0, 0.1828], ["N", 0.1667, 0.3333, 0.1828], ["N", 0.3333, 0.6667, 0.1828], ["N", 0.3333, 0.1667, 0.1828], ["N", 0.5, 0.5, 0.1828], ["N", 0.6667, 0.8333, 0.1828], ["N", 0.5, 0.0, 0.1828], ["N", 0.6667, 0.3333, 0.1828], ["N", 0.8333, 0.6667, 0.1828], ["N", 0.8333, 0.1667, 0.1828], ["Ga", 0.0, 0.5, 0.2252], ["Ga", 0.1667, 0.8333, 0.2252], ["Ga", 0.0, 0.0, 0.2252], ["Ga", 0.1667, 0.3333, 0.2252], ["Ga", 0.3333, 0.6667, 0.2252], ["Ga", 0.3333, 0.1667, 0.2252], ["Ga", 0.5, 0.5, 0.2252], ["Ga", 0.6667, 0.8333, 0.2252], ["Ga", 0.5, 0.0, 0.2252], ["Ga", 0.6667, 0.3333, 0.2252], ["Ga", 0.8333, 0.6667, 0.2252], ["Ga", 0.8333, 0.1667, 0.2252], ["N", 0.1667, 0.6667, 0.2391], ["N", 0.3333, 1.0, 0.2391], ["N", 0.1667, 0.1667, 0.2391], ["N", 0.3333, 0.5, 0.2391], ["N", 0.5, 0.8333, 0.2391], ["N", 0.5, 0.3333, 0.2391], ["N", 0.6667, 0.6667, 0.2391], ["N", 0.8333, 1.0, 0.2391], ["N", 0.6667, 0.1667, 0.2391], ["N", 0.8333, 0.5, 0.2391], ["N", 0.0, 0.8333, 0.2391], ["N", 1.0, 0.3333, 0.2391], ["H", 0.3333, 1.0, 0.2612], ["H", 0.1667, 0.1667, 0.2612], ["H", 0.3333, 0.5, 0.2612], ["H", 0.5, 0.8333, 0.2612], ["H", 0.6667, 0.6667, 0.2612], ["H", 0.6667, 0.1667, 0.2612], ["H", 0.8333, 0.5, 0.2612], ["H", 0.0, 0.8333, 0.2612], ["H", 1.0, 0.3333, 0.2612], ["O", 0.5417, 0.3555, 0.911], ["Hf", 0.5012, 0.1785, 0.9325], ["La", 0.0402, 0.6704, 0.931], ["N", 0.2436, 0.9597, 0.7529], ["Hf", 0.323, 0.5165, 0.9384], ["O", 0.3759, 0.5175, 0.8989], ["O", 0.021, 0.8265, 0.7907], ["Hf", 0.6779, 0.7981, 0.7296], ["O", 0.6105, 0.8174, 0.6481], ["O", 0.3277, 0.5253, 0.7013], ["O", 0.5573, 0.6271, 0.757], ["O", 0.9001, 0.1812, 0.7829], ["Hf", 0.7543, 0.0964, 0.8815], ["O", 0.6546, 0.8587, 0.9625], ["La", 0.1252, 0.3948, 0.872], ["N", 0.4544, 0.3533, 0.735], ["O", 0.9481, 0.6769, 0.8432], ["Hf", 0.2233, 0.9727, 0.7986], ["O", 0.8636, 0.311, 0.865], ["O", 0.3162, 0.6655, 0.6499], ["O", 0.8239, 0.8844, 0.6978], ["O", 0.5056, 0.0225, 0.9594], ["Hf", 0.2946, 0.5781, 0.8068], ["La", 0.5005, 0.7188, 0.8682], ["O", 0.349, 0.4369, 0.808], ["N", 0.7083, 0.5507, 0.7907], ["La", 0.5432, 0.0024, 0.6674], ["Hf", 0.6178, 0.3151, 0.7978], ["O", 0.013, 0.5151, 0.6466], ["O", 0.6122, 0.6278, 0.7005], ["O", 0.9807, 0.9267, 0.8837], ["Hf", 0.6751, 0.72, 0.802], ["O", 0.3148, 0.8677, 0.6882], ["O", 0.8097, 0.4155, 0.8198], ["O", 0.6646, 0.1612, 0.809], ["N", 0.2022, 0.2343, 0.8628], ["La", 0.025, 0.4142, 0.75], ["O", 0.1463, 0.81, 0.6432], ["O", 0.6676, 0.6659, 0.8477], ["O", 0.747, 0.4926, 0.7023], ["O", 0.2783, 0.5926, 0.762], ["Hf", 0.6654, 0.5167, 0.938], ["N", 0.6114, 0.1439, 0.8988], ["O", 0.8349, 0.6513, 0.9611], ["O", 0.9696, 0.478, 0.9619], ["N", 0.1381, 0.1157, 0.8037], ["O", 0.8162, 0.7118, 0.7376], ["Hf", 0.667, 0.4961, 0.743], ["Hf", 0.8471, 0.7326, 0.8691], ["N", 0.3676, 0.1113, 0.6491], ["Hf", 0.8316, 0.6988, 0.688], ["O", 0.3606, 0.6947, 0.9587], ["Hf", 0.8809, 0.2732, 0.8197], ["Hf", 0.2658, 0.1644, 0.745], ["O", 0.9879, 0.9908, 0.9579], ["N", 0.1701, 0.3338, 0.9574], ["O", 0.5973, 0.9681, 0.8503], ["La", 0.9813, 0.1112, 0.6941], ["Hf", 0.1931, 0.9726, 0.6714], ["O", 0.5015, 0.5258, 0.958], ["Hf", 0.947, 0.03, 0.7832], ["Hf", 0.478, 0.6476, 0.6723], ["N", 0.8678, 0.2136, 0.7201], ["Hf", 0.1501, 0.671, 0.673], ["N", 0.5046, 0.7404, 0.811], ["Hf", 0.6799, 0.1585, 0.7388], ["Hf", 0.5471, 0.9431, 0.8057], ["O", 0.0243, 0.0074, 0.7448], ["Hf", 0.0449, 0.0502, 0.8475], ["La", 0.1729, 0.1264, 0.923], ["O", 0.7455, 0.88, 0.7704], ["O", 0.2304, 0.1284, 0.702], ["La", 0.6966, 0.3789, 0.8725], ["N", 0.5816, 0.1527, 0.7028], ["O", 0.9173, 0.1386, 0.8445], ["O", 0.3252, 0.0604, 0.9083], ["O", 0.8319, 0.1533, 0.9635], ["N", 0.6738, 0.9094, 0.9067], ["N", 0.0425, 0.781, 0.6986], ["Hf", 0.3658, 0.4821, 0.7395], ["O", 0.6533, 0.3481, 0.9597], ["O", 0.2718, 0.6047, 0.8487], ["La", 0.4925, 0.3118, 0.6807], ["O", 0.8314, 0.1584, 0.6524], ["O", 0.3534, 0.8965, 0.8112], ["O", 0.0674, 0.4425, 0.8082], ["O", 0.5543, 0.973, 0.7614], ["O", 0.0084, 0.6253, 0.7622], ["La", 0.8438, 0.3562, 0.6803], ["Hf", 0.0324, 0.8135, 0.7431], ["N", 0.8019, 0.5991, 0.9024], ["O", 0.4697, 0.4903, 0.6484], ["O", 0.3442, 0.1784, 0.959], ["O", 0.6646, 0.3182, 0.6481], ["O", 0.0485, 0.0113, 0.6512], ["N", 0.7096, 0.3394, 0.7576], ["O", 0.1287, 0.4944, 0.9175], ["O", 0.2186, 0.006, 0.8428], ["O", 0.5334, 0.8219, 0.7068], ["O", 0.3971, 0.1881, 0.7895], ["Hf", 0.9939, 0.3246, 0.9423], ["O", 0.8167, 0.6669, 0.6471], ["La", 0.3486, 0.8239, 0.7363], ["Hf", 0.8273, 0.9977, 0.9389], ["Hf", 0.3233, 0.2655, 0.8266], ["O", 0.1624, 0.833, 0.9598], ["O", 0.3769, 0.8082, 0.9012], ["O", 0.0709, 0.5329, 0.7051], ["La", 0.386, 0.9798, 0.8693], ["Hf", 0.9112, 0.6113, 0.8013], ["N", 0.936, 0.1714, 0.9107], ["Hf", 0.5062, 0.8731, 0.9346], ["O", 0.1852, 0.3, 0.7463], ["O", 0.5159, 0.2998, 0.8388], ["O", 0.857, 0.8939, 0.8196]]}, "structure_after_r2scan": {"lattice_angstrom": [[9.567, 5.524, 0.0], [-9.567, 5.524, 0.0], [0.0, 0.0, 46.132]], "sites_fractional": [["Ga", 0.9997, 0.5023, 0.6074], ["Ga", 0.1616, 0.8294, 0.6046], ["Ga", 0.0058, 0.9986, 0.6126], ["Ga", 0.1675, 0.332, 0.6016], ["Ga", 0.3297, 0.6677, 0.6096], ["Ga", 0.3424, 0.1605, 0.612], ["Ga", 0.5004, 0.4982, 0.6094], ["Ga", 0.664, 0.8301, 0.6105], ["Ga", 0.4943, 0.0009, 0.6001], ["Ga", 0.6666, 0.3339, 0.6101], ["Ga", 0.8318, 0.6682, 0.6093], ["Ga", 0.8327, 0.162, 0.6125], ["N", 0.1671, 0.6642, 0.5929], ["N", 0.3272, 0.9963, 0.5914], ["N", 0.1724, 0.1658, 0.5961], ["N", 0.3337, 0.5025, 0.5948], ["N", 0.4973, 0.8324, 0.5943], ["N", 0.4997, 0.332, 0.5951], ["N", 0.6629, 0.6656, 0.5946], ["N", 0.8362, 0.9978, 0.5973], ["N", 0.6685, 0.1661, 0.595], ["N", 0.832, 0.5006, 0.5946], ["N", 0.9962, 0.8345, 0.5938], ["N", 0.9971, 0.3297, 0.5952], ["Ga", 0.1671, 0.6662, 0.5514], ["Ga", 0.3312, 0.0, 0.5502], ["Ga", 0.1674, 0.1637, 0.5526], ["Ga", 0.3355, 0.5021, 0.5518], ["Ga", 0.5, 0.8316, 0.5516], ["Ga", 0.4999, 0.333, 0.553], ["Ga", 0.6665, 0.6665, 0.5527], ["Ga", 0.8342, 0.9994, 0.554], ["Ga", 0.6692, 0.1691, 0.552], ["Ga", 0.8326, 0.5007, 0.5525], ["Ga", 0.998, 0.8335, 0.5521], ["Ga", 0.9978, 0.3326, 0.552], ["N", 0.0, 0.5, 0.538], ["N", 0.1667, 0.8333, 0.538], ["N", 0.0, 0.0, 0.538], ["N", 0.1667, 0.3333, 0.538], ["N", 0.3333, 0.6667, 0.538], ["N", 0.3333, 0.1667, 0.538], ["N", 0.5, 0.5, 0.538], ["N", 0.6667, 0.8333, 0.538], ["N", 0.5, 0.0, 0.538], ["N", 0.6667, 0.3333, 0.538], ["N", 0.8333, 0.6667, 0.538], ["N", 0.8333, 0.1667, 0.538], ["Ga", 0.0, 0.5, 0.4956], ["Ga", 0.1667, 0.8333, 0.4956], ["Ga", 0.0, 0.0, 0.4956], ["Ga", 0.1667, 0.3333, 0.4956], ["Ga", 0.3333, 0.6667, 0.4956], ["Ga", 0.3333, 0.1667, 0.4956], ["Ga", 0.5, 0.5, 0.4956], ["Ga", 0.6667, 0.8333, 0.4956], ["Ga", 0.5, 0.0, 0.4956], ["Ga", 0.6667, 0.3333, 0.4956], ["Ga", 0.8333, 0.6667, 0.4956], ["Ga", 0.8333, 0.1667, 0.4956], ["N", 0.1667, 0.6667, 0.4817], ["N", 0.3333, 1.0, 0.4817], ["N", 0.1667, 0.1667, 0.4817], ["N", 0.3333, 0.5, 0.4817], ["N", 0.5, 0.8333, 0.4817], ["N", 0.5, 0.3333, 0.4817], ["N", 0.6667, 0.6667, 0.4817], ["N", 0.8333, 1.0, 0.4817], ["N", 0.6667, 0.1667, 0.4817], ["N", 0.8333, 0.5, 0.4817], ["N", 0.0, 0.8333, 0.4817], ["N", 1.0, 0.3333, 0.4817], ["Ga", 0.1667, 0.6667, 0.4393], ["Ga", 0.3333, 1.0, 0.4393], ["Ga", 0.1667, 0.1667, 0.4393], ["Ga", 0.3333, 0.5, 0.4393], ["Ga", 0.5, 0.8333, 0.4393], ["Ga", 0.5, 0.3333, 0.4393], ["Ga", 0.6667, 0.6667, 0.4393], ["Ga", 0.8333, 1.0, 0.4393], ["Ga", 0.6667, 0.1667, 0.4393], ["Ga", 0.8333, 0.5, 0.4393], ["Ga", 0.0, 0.8333, 0.4393], ["Ga", 1.0, 0.3333, 0.4393], ["N", 0.0, 0.5, 0.4254], ["N", 0.1667, 0.8333, 0.4254], ["N", 0.0, 0.0, 0.4254], ["N", 0.1667, 0.3333, 0.4254], ["N", 0.3333, 0.6667, 0.4254], ["N", 0.3333, 0.1667, 0.4254], ["N", 0.5, 0.5, 0.4254], ["N", 0.6667, 0.8333, 0.4254], ["N", 0.5, 0.0, 0.4254], ["N", 0.6667, 0.3333, 0.4254], ["N", 0.8333, 0.6667, 0.4254], ["N", 0.8333, 0.1667, 0.4254], ["Ga", 0.0, 0.5, 0.383], ["Ga", 0.1667, 0.8333, 0.383], ["Ga", 0.0, 0.0, 0.383], ["Ga", 0.1667, 0.3333, 0.383], ["Ga", 0.3333, 0.6667, 0.383], ["Ga", 0.3333, 0.1667, 0.383], ["Ga", 0.5, 0.5, 0.383], ["Ga", 0.6667, 0.8333, 0.383], ["Ga", 0.5, 0.0, 0.383], ["Ga", 0.6667, 0.3333, 0.383], ["Ga", 0.8333, 0.6667, 0.383], ["Ga", 0.8333, 0.1667, 0.383], ["N", 0.1667, 0.6667, 0.3691], ["N", 0.3333, 1.0, 0.3691], ["N", 0.1667, 0.1667, 0.3691], ["N", 0.3333, 0.5, 0.3691], ["N", 0.5, 0.8333, 0.3691], ["N", 0.5, 0.3333, 0.3691], ["N", 0.6667, 0.6667, 0.3691], ["N", 0.8333, 1.0, 0.3691], ["N", 0.6667, 0.1667, 0.3691], ["N", 0.8333, 0.5, 0.3691], ["N", 0.0, 0.8333, 0.3691], ["N", 1.0, 0.3333, 0.3691], ["H", 0.3333, 1.0, 0.347], ["H", 0.1667, 0.1667, 0.347], ["H", 0.3333, 0.5, 0.347], ["H", 0.5, 0.8333, 0.347], ["H", 0.6667, 0.6667, 0.347], ["H", 0.6667, 0.1667, 0.347], ["H", 0.8333, 0.5, 0.347], ["H", 0.0, 0.8333, 0.347], ["H", 1.0, 0.3333, 0.347], ["Ga", 0.9973, 0.4973, 0.001], ["Ga", 0.1681, 0.8357, 0.999], ["Ga", 0.0035, 0.9988, 0.9989], ["Ga", 0.1698, 0.3331, 0.9984], ["Ga", 0.3375, 0.6743, 0.9996], ["Ga", 0.3359, 0.1688, 0.9985], ["Ga", 0.5002, 0.5039, 0.9985], ["Ga", 0.6665, 0.8364, 0.001], ["Ga", 0.5, 0.0029, 0.0011], ["Ga", 0.6692, 0.337, 0.0001], ["Ga", 0.8354, 0.6669, 0.0005], ["Ga", 0.8332, 0.1635, 0.0021], ["N", 0.1673, 0.6664, 0.0131], ["N", 0.3334, 0.0023, 0.0139], ["N", 0.1685, 0.1668, 0.0129], ["N", 0.3347, 0.5036, 0.0127], ["N", 0.5011, 0.8375, 0.0148], ["N", 0.5008, 0.3377, 0.0131], ["N", 0.6666, 0.6683, 0.0132], ["N", 0.8373, 0.9986, 0.0145], ["N", 0.6684, 0.1698, 0.014], ["N", 0.8335, 0.5, 0.015], ["N", 0.0009, 0.8338, 0.0138], ["N", 0.0027, 0.3321, 0.014], ["Ga", 0.167, 0.667, 0.0558], ["Ga", 0.3329, 0.0004, 0.056], ["Ga", 0.1669, 0.1666, 0.0555], ["Ga", 0.3336, 0.5004, 0.0556], ["Ga", 0.4999, 0.8338, 0.0566], ["Ga", 0.4997, 0.334, 0.0556], ["Ga", 0.6665, 0.6665, 0.0558], ["Ga", 0.8345, 0.9995, 0.0565], ["Ga", 0.6668, 0.1675, 0.0564], ["Ga", 0.8332, 0.4999, 0.0566], ["Ga", 0.0003, 0.8336, 0.056], ["Ga", 0.0011, 0.3335, 0.0562], ["N", 0.0, 0.5, 0.0702], ["N", 0.1667, 0.8333, 0.0702], ["N", 0.0, 0.0, 0.0702], ["N", 0.1667, 0.3333, 0.0702], ["N", 0.3333, 0.6667, 0.0702], ["N", 0.3333, 0.1667, 0.0702], ["N", 0.5, 0.5, 0.0702], ["N", 0.6667, 0.8333, 0.0702], ["N", 0.5, 0.0, 0.0702], ["N", 0.6667, 0.3333, 0.0702], ["N", 0.8333, 0.6667, 0.0702], ["N", 0.8333, 0.1667, 0.0702], ["Ga", 0.0, 0.5, 0.1126], ["Ga", 0.1667, 0.8333, 0.1126], ["Ga", 0.0, 0.0, 0.1126], ["Ga", 0.1667, 0.3333, 0.1126], ["Ga", 0.3333, 0.6667, 0.1126], ["Ga", 0.3333, 0.1667, 0.1126], ["Ga", 0.5, 0.5, 0.1126], ["Ga", 0.6667, 0.8333, 0.1126], ["Ga", 0.5, 0.0, 0.1126], ["Ga", 0.6667, 0.3333, 0.1126], ["Ga", 0.8333, 0.6667, 0.1126], ["Ga", 0.8333, 0.1667, 0.1126], ["N", 0.1667, 0.6667, 0.1265], ["N", 0.3333, 1.0, 0.1265], ["N", 0.1667, 0.1667, 0.1265], ["N", 0.3333, 0.5, 0.1265], ["N", 0.5, 0.8333, 0.1265], ["N", 0.5, 0.3333, 0.1265], ["N", 0.6667, 0.6667, 0.1265], ["N", 0.8333, 1.0, 0.1265], ["N", 0.6667, 0.1667, 0.1265], ["N", 0.8333, 0.5, 0.1265], ["N", 0.0, 0.8333, 0.1265], ["N", 1.0, 0.3333, 0.1265], ["Ga", 0.1667, 0.6667, 0.1689], ["Ga", 0.3333, 1.0, 0.1689], ["Ga", 0.1667, 0.1667, 0.1689], ["Ga", 0.3333, 0.5, 0.1689], ["Ga", 0.5, 0.8333, 0.1689], ["Ga", 0.5, 0.3333, 0.1689], ["Ga", 0.6667, 0.6667, 0.1689], ["Ga", 0.8333, 1.0, 0.1689], ["Ga", 0.6667, 0.1667, 0.1689], ["Ga", 0.8333, 0.5, 0.1689], ["Ga", 0.0, 0.8333, 0.1689], ["Ga", 1.0, 0.3333, 0.1689], ["N", 0.0, 0.5, 0.1828], ["N", 0.1667, 0.8333, 0.1828], ["N", 0.0, 0.0, 0.1828], ["N", 0.1667, 0.3333, 0.1828], ["N", 0.3333, 0.6667, 0.1828], ["N", 0.3333, 0.1667, 0.1828], ["N", 0.5, 0.5, 0.1828], ["N", 0.6667, 0.8333, 0.1828], ["N", 0.5, 0.0, 0.1828], ["N", 0.6667, 0.3333, 0.1828], ["N", 0.8333, 0.6667, 0.1828], ["N", 0.8333, 0.1667, 0.1828], ["Ga", 0.0, 0.5, 0.2252], ["Ga", 0.1667, 0.8333, 0.2252], ["Ga", 0.0, 0.0, 0.2252], ["Ga", 0.1667, 0.3333, 0.2252], ["Ga", 0.3333, 0.6667, 0.2252], ["Ga", 0.3333, 0.1667, 0.2252], ["Ga", 0.5, 0.5, 0.2252], ["Ga", 0.6667, 0.8333, 0.2252], ["Ga", 0.5, 0.0, 0.2252], ["Ga", 0.6667, 0.3333, 0.2252], ["Ga", 0.8333, 0.6667, 0.2252], ["Ga", 0.8333, 0.1667, 0.2252], ["N", 0.1667, 0.6667, 0.2391], ["N", 0.3333, 1.0, 0.2391], ["N", 0.1667, 0.1667, 0.2391], ["N", 0.3333, 0.5, 0.2391], ["N", 0.5, 0.8333, 0.2391], ["N", 0.5, 0.3333, 0.2391], ["N", 0.6667, 0.6667, 0.2391], ["N", 0.8333, 1.0, 0.2391], ["N", 0.6667, 0.1667, 0.2391], ["N", 0.8333, 0.5, 0.2391], ["N", 0.0, 0.8333, 0.2391], ["N", 1.0, 0.3333, 0.2391], ["H", 0.3333, 1.0, 0.2612], ["H", 0.1667, 0.1667, 0.2612], ["H", 0.3333, 0.5, 0.2612], ["H", 0.5, 0.8333, 0.2612], ["H", 0.6667, 0.6667, 0.2612], ["H", 0.6667, 0.1667, 0.2612], ["H", 0.8333, 0.5, 0.2612], ["H", 0.0, 0.8333, 0.2612], ["H", 1.0, 0.3333, 0.2612], ["O", 0.5535, 0.3401, 0.9096], ["Hf", 0.5034, 0.1661, 0.9335], ["La", 0.0326, 0.665, 0.931], ["N", 0.2467, 0.9622, 0.7528], ["Hf", 0.322, 0.5242, 0.9364], ["O", 0.37, 0.4987, 0.8974], ["O", 0.0383, 0.8101, 0.7939], ["Hf", 0.6766, 0.8123, 0.7345], ["O", 0.6143, 0.8152, 0.6486], ["O", 0.3288, 0.5028, 0.7001], ["O", 0.5708, 0.6353, 0.7598], ["O", 0.9208, 0.2072, 0.7779], ["Hf", 0.7513, 0.0796, 0.8814], ["O", 0.6675, 0.8662, 0.9617], ["La", 0.1395, 0.3933, 0.8687], ["N", 0.4729, 0.3608, 0.7377], ["O", 0.9411, 0.6444, 0.8458], ["Hf", 0.237, 0.9628, 0.7984], ["O", 0.8582, 0.2816, 0.8623], ["O", 0.3206, 0.6678, 0.6503], ["O", 0.8166, 0.8977, 0.7013], ["O", 0.5039, 0.0153, 0.9611], ["Hf", 0.308, 0.6099, 0.8076], ["La", 0.5101, 0.7028, 0.8687], ["O", 0.3099, 0.4347, 0.815], ["N", 0.7254, 0.5476, 0.7906], ["La", 0.5588, 0.0081, 0.6693], ["Hf", 0.6219, 0.3132, 0.7953], ["O", 0.0178, 0.5192, 0.6465], ["O", 0.6134, 0.6345, 0.7037], ["O", 0.0059, 0.9216, 0.8862], ["Hf", 0.6967, 0.7093, 0.806], ["O", 0.3165, 0.8736, 0.6881], ["O", 0.7946, 0.3964, 0.8211], ["O", 0.6703, 0.1487, 0.8018], ["N", 0.2138, 0.2232, 0.8625], ["La", 0.0472, 0.4322, 0.7487], ["O", 0.1473, 0.8174, 0.6434], ["O", 0.6668, 0.6319, 0.8493], ["O", 0.7576, 0.5072, 0.702], ["O", 0.2957, 0.6039, 0.7618], ["Hf", 0.6618, 0.5059, 0.9371], ["N", 0.6045, 0.0902, 0.9053], ["O", 0.8272, 0.6411, 0.9612], ["O", 0.9709, 0.4703, 0.9613], ["N", 0.1556, 0.104, 0.8043], ["O", 0.8207, 0.7296, 0.7392], ["Hf", 0.6871, 0.5084, 0.7436], ["Hf", 0.8588, 0.7332, 0.8684], ["N", 0.3772, 0.1145, 0.6491], ["Hf", 0.8312, 0.7149, 0.6891], ["O", 0.3715, 0.6993, 0.959], ["Hf", 0.8802, 0.2713, 0.8164], ["Hf", 0.2822, 0.1719, 0.747], ["O", 0.0021, 0.9927, 0.9578], ["N", 0.1764, 0.3409, 0.9566], ["O", 0.6054, 0.9693, 0.8482], ["La", 0.9957, 0.1166, 0.6974], ["Hf", 0.201, 0.9798, 0.6727], ["O", 0.4992, 0.5208, 0.9566], ["Hf", 0.9659, 0.0579, 0.7856], ["Hf", 0.4812, 0.6479, 0.674], ["N", 0.8854, 0.2274, 0.7183], ["Hf", 0.1577, 0.6798, 0.6721], ["N", 0.5203, 0.7276, 0.8138], ["Hf", 0.7067, 0.1633, 0.7408], ["Hf", 0.5738, 0.9297, 0.8031], ["O", 0.032, 0.021, 0.7472], ["Hf", 0.0638, 0.034, 0.8477], ["La", 0.1861, 0.1282, 0.9206], ["O", 0.7683, 0.8903, 0.78], ["O", 0.2464, 0.1386, 0.703], ["La", 0.7085, 0.3923, 0.8693], ["N", 0.5858, 0.1413, 0.707], ["O", 0.9476, 0.1374, 0.8315], ["O", 0.3333, 0.049, 0.9076], ["O", 0.8447, 0.1503, 0.9622], ["N", 0.6916, 0.8908, 0.9042], ["N", 0.042, 0.7959, 0.6992], ["Hf", 0.3846, 0.4915, 0.7394], ["O", 0.6534, 0.3404, 0.9598], ["O", 0.2737, 0.6264, 0.8493], ["La", 0.4984, 0.3189, 0.6821], ["O", 0.8246, 0.1622, 0.6519], ["O", 0.37, 0.8667, 0.8019], ["O", 0.0472, 0.474, 0.8053], ["O", 0.5951, 0.948, 0.7568], ["O", 0.005, 0.6262, 0.7587], ["La", 0.852, 0.3656, 0.6808], ["Hf", 0.0332, 0.816, 0.7441], ["N", 0.8027, 0.5952, 0.9027], ["O", 0.4798, 0.4932, 0.6491], ["O", 0.3479, 0.1727, 0.9587], ["O", 0.6692, 0.3275, 0.6491], ["O", 0.0565, 0.0217, 0.6518], ["N", 0.7305, 0.347, 0.7568], ["O", 0.1286, 0.4904, 0.9148], ["O", 0.2182, 0.9685, 0.8432], ["O", 0.5239, 0.8081, 0.7065], ["O", 0.4053, 0.1842, 0.7889], ["Hf", 0.9987, 0.3214, 0.9399], ["O", 0.8218, 0.6858, 0.6478], ["La", 0.3615, 0.8402, 0.7365], ["Hf", 0.8438, 0.9926, 0.9372], ["Hf", 0.3302, 0.2734, 0.8256], ["O", 0.1584, 0.8258, 0.96], ["O", 0.3884, 0.7844, 0.9027], ["O", 0.0839, 0.5482, 0.7043], ["La", 0.3813, 0.9474, 0.8704], ["Hf", 0.9327, 0.5935, 0.802], ["N", 0.9475, 0.1649, 0.9087], ["Hf", 0.5309, 0.8882, 0.9324], ["O", 0.2081, 0.3116, 0.7497], ["O", 0.5234, 0.3095, 0.8368], ["O", 0.8713, 0.8634, 0.8306]]}, "definitions": "The barrier for holes is the channel's valence edge less the insulator's, and that for electrons is the insulator's conduction edge less the channel's. By our own rule, the glass's valence edge passes over one filled level for every 20 anions, which in oxides usually puts it 0.2 to 0.7 eV under the highest, and with nitrogen can put it further. Its conduction edge passes over up to as many empty levels that are spread over fewer than ten atoms.", "run_times": ["r²SCAN and HSE06 on the channel's crystal (4 atoms): 11 s on 16 vCPUs (Intel Xeon).", "melt, quench and vibrations of the glass with PET-MAD, 6 runs (99 atoms): 1,258 to 2,766 s each on 4 vCPUs (AMD EPYC, Intel Xeon).", "r²SCAN relaxation of the glass in the DFT code, 6 runs (99 atoms): 297 to 1,242 s each on 16 vCPUs (Intel Xeon).", "levels of the glass in the DFT code, once with HSE06 and twice with dielectric-dependent PBE0, 6 runs (99 atoms): 712 to 1,100 s each on 16 vCPUs (Intel Xeon).", "melt and quench of the insulator on the channel with PET-MAD, 10 runs (283 atoms): 1,078 to 2,027 s each on 16 vCPUs (AMD EPYC, Intel Xeon).", "r²SCAN relaxation of the stack in the DFT code, 10 runs (373 atoms): 507 to 1,505 s each on 16 vCPUs (Intel Xeon)."]}